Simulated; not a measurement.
{"formula": "LaGeBO5", "space_group": "P3_1", "property": "point defect", "of": {"defect": "Al on Ge's site"}, "method": {"name": "HSE06 supercell at one k-point, with the atoms held where r²SCAN left them after a search in PBEsol, and corrected for its size", "program": "VASP 6.6.1, with our DFT code for the band gap and the permittivities, and pydefect 0.10.1 for the correction", "known_error": "Only two deep acceptors' levels were checked, which were 0.06 and 0.13 eV deeper than measured; it binds localised holes less deeply than our study in r²SCAN, by up to 2 eV in the widest gaps."}, "notes": ["Charges from +1 to −1 were calculated, in a supercell of 72 atoms whose images lie 9.8 Å apart. There, at one mean-value k-point, away from Γ, VASP relaxed nine defect structures with PBEsol, and then, with r²SCAN, the best at each charge that the defect held. A relaxation stops, often at its first step in the second functional, once it is predicted to gain under 4 meV more in the first or 8 meV in the second, and that gain is counted. One that runs out of steps may have up to 50 meV left. The size correction (after Kumagai and Oba) uses a static permittivity of 11.3 to 11.8 by axis.", "This Al has no valence electron left to give once the defect's charge is −1, so at +1 the further holes are on the host's atoms. Only the nearest neighbours are listed, so longer bonds may be left out.", "The remaining notes are on the crystal's structure and ground state.", "The gap in r²SCAN is typically 20 to 30% too narrow, by our tests."], "caution": "Some of these results are doubtful; see the notes after them.", "values": {"host_band_gap_eV": 6.09, "stable_charges": [1, 0, -1], "further_charges_may_be_stable": true, "transition_levels": [{"charges": "+1/0", "above_valence_band_eV": 0.56, "below_conduction_band_eV": 5.53}, {"charges": "0/-1", "above_valence_band_eV": 0.75, "below_conduction_band_eV": 5.35}]}, "structure": {"cell": {"a": 7.016, "c": 6.866}, "sites": [["La", "3a", 0.0017, 0.412, 0], ["Ge", "3a", 0.4207, 0.006, 0.167], ["B", "3a", 0.0144, 0.8992, 0.9736], ["O", "3a", 0.0137, 0.0571, 0.11], ["O", "3a", 0.1394, 0.6126, 0.6728], ["O", "3a", 0.1549, 0.3479, 0.3452], ["O", "3a", 0.3266, 0.1419, 0.3257], ["O", "3a", 0.5478, 0.3897, 0.6564]], "relaxed_in": "r²SCAN", "starting_structure": "a measured one from the Crystallography Open Database"}, "ground_state": {"method": "r²SCAN", "program": "our DFT code", "energy_above_hull_meV_per_atom": 0, "magnetic_order": "none"}, "notes_on_the_results": {"notes": ["VASP then ran HSE06 on three of the defect's structures and on the perfect cell, with the atoms held. Those are the states that were stable in r²SCAN or might become so, and the hybrid hasn't tested any other charge. The valence-band top is the perfect cell's highest level, moved by r²SCAN's step from its k-point to the true top, and the gap of 6.1 eV is HSE06's by our DFT code.", "As the Fermi level rises through the gap, the defect's charge goes from +1 to 0, then −1. (+1/0) lies 0.56 eV above the valence-band top and 5.53 eV below the conduction-band bottom. (0/−1) lies 0.75 eV above the valence-band top and 5.35 eV below the conduction-band bottom.", "Counting from the valence-band top, the study from r²SCAN's energies, in the same gap, has (0/−1) at 1.20 eV. That study's energy at a charge of 0 isn't plain r²SCAN's, whose self-interaction tends to spread a carrier. The trapped hole's energy is taken from its orbital, as calculated in the same structure without that carrier.", "At a charge of −1, it has 4 O at 1.73 to 1.77 Å, where Ge had 4 O at 1.72 to 1.78 Å. At a charge of 0, with one unpaired electron and 81% of the atoms' spin on one O, it has 4 O at 1.71 to 1.78 Å, where Ge had 4 O at 1.72 to 1.78 Å. At a charge of +1, it has 4 O at 1.67 to 1.78 Å, where Ge had 4 O at 1.72 to 1.78 Å, and lies 0.3 Å off the site, and two O have formed a bond of 1.56 Å.", "With self-interaction taken out, the study in r²SCAN traps a hole 1.20 eV from the valence-band top, at a charge of 0. Methods can differ by half an eV or more on such a carrier, even on one structure.", "Much of the conduction-band bottom lies on La, whose 4f levels r²SCAN misplaces, so the defect's levels are less sure than usual.", "No starting structure put a second hole into the first one's distortion, so a state with two may lie lower than any here, which would deepen its level or add one.", "The charge 0 is stable by only 0.09 eV, which is within this method's error, so it may not be stable at all. In the study in r²SCAN, the last hole at a charge of +1 is bound hardly more deeply, if at all, than one that traps itself in the perfect crystal, which gains 0.96 eV with its self-interaction avoided. So it may belong or pass to the host, and that charge may not be stable. HSE06 often makes so wide a gap too narrow, by a few tenths of an eV or, in the widest, by over 2 eV, so levels may lie further from one edge or both than is given, and one just inside the true gap may be missed."]}, "run_times": {"this_property": ["Our DFT code, r²SCAN single point (24 atoms, 4×4×4 k-mesh): 19 s on 4 vCPUs (Intel Xeon 6975P-C).", "Our DFT code, HSE06 single point with band energies (24 atoms, 18 k-points, bands at 2 k-points): 72 s on 16 vCPUs (AMD EPYC).", "Our DFT code, r²SCAN single point with band energies (24 atoms, 80 k-points, bands at 4 k-points): 22 s on 4 vCPUs (AMD EPYC).", "Our DFT code, r²SCAN DFPT Γ-point phonons, permittivity and Born charges with their ground state (24 atoms, 4×4×4 k-mesh, further k-points of its own for the field's response): 65 s on 16 vCPUs (AMD EPYC).", "pydefect, finite-size charge corrections, 15 runs: 2 to 4 s each on 4 vCPUs, summing to 32 s.", "Its runs, timed or not, include those on the perfect crystal, and the semilocal search for the defect's structures."]}}